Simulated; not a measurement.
{"material": "ZrO2 with Sr on 6.25% of the cation sites and compensating vacancies on 3.12% of the O sites, as a (111) film at +2% biaxial strain", "series": ["ZrO2 with n Sr on cation sites and n anion vacancies, in a cell of 32 formula units, as a (111) film at +2% strain: the number n changes", "Fluorite oxides with 2 Sr on cation sites and 2 anion vacancies, in a cell of 32 formula units, as a (111) film at +2% strain: the host changes", "ZrO2 with 2 Sr on cation sites and 2 anion vacancies, in a cell of 32 formula units, as a (111) film: the strain changes", "ZrO2 with 2 X on cation sites and 2 anion vacancies, in a cell of 32 formula units, as a (111) film at +2% strain: the element X changes"], "method": "Plane-wave PAW DFT in our DFT code, with static nuclei, in a neutral periodic cell of 32 formula units, Zr30Sr2O62. Structures were searched with the learned potential PET-MAD, which also proposed the steps, and relaxed on r²SCAN+rVV10's forces at the k-point (¼, ¼, ¼). Values in r²SCAN, PBEsol and LDA are each relaxed again in that functional, on its own lattice, and HSE06's are single points on the r²SCAN+rVV10 structures. Energies, gaps and charges are taken on four k-points that include Γ, after a search for lower electronic states, which also tries spin in the main method, and in the others if the gap is narrow. A gap is between the last filled and the first empty level there, a defect's included. The smooth cutoff is centred at 570 eV, or 510 eV in HSE06. The film is a bulk cell with no surfaces, whose plane is held at this strain from the same composition's stress-free polar phase (positive is tensile). It can stretch and shear out of that plane. The polar phase's long axis is a, its polar and spacer layers alternate along b, and its polar axis is c. Space groups are those of the pure oxides. Each phase was tested for a plateau by relaxing its atoms further, towards 0.001 eV/Å, and then its cell if they moved, and any fall of over 0.5 meV per formula unit was kept. The cations are in one fixed quasi-random arrangement. Coordinations are Hoppe's effective ones, with their weighted bond lengths. PET-MAD tried each compensating vacancy or guest anion on each site in turn, separately in each stress-free phase. With several such vacancies that reaches only a few of their arrangements, so a phase's lowest one may lie several to tens of meV per formula unit under the one that is given. The search for the tetragonal phase leans against forms in which Hf and Zr lose their eighth bond, and of two searches for a sevenfold phase, one that keeps it whole is preferred to one that half collapses. Each rival phase is clamped to the same plane, in the lowest of the orientations that fit it best. The polar phase has the film's named orientation, and is listed again in its own lowest one, which is the fair match for its rivals. Lattices are in the first one's axes. The orientations that are tried follow the pure phase's shape and symmetry, so with dopants or vacancies an untried one can lie lower. The other methods keep the main one's orientations, which needn't be their lowest, as the functionals differ in how far they favour a denser one. A phase that wasn't found may last in an orientation that fits less well. Two cells' levels are lined up by the mean electrostatic potential at their O atoms. There is no vibrational, surface or interface energy.", "known_errors": ["The checks against measurements give mean differences, for r²SCAN+rVV10 unless another method is named. Our marks were set beforehand. A value's is in brackets, and changes between compositions or stresses have to be within 50% of their size, with 80% going the right way.", "The polar phase's lattice constants, against measured ones of HfO2 with Ce, Y or Zr and of ZrO2: 0.6% off on 16 values (mark 1%). This met our marks.", "The HSE06 gap, against a film of Hf0.5Zr0.5O2: 6% too high on 1 value (mark 10%). This met our marks.", "The tetragonal phase's energy over the monoclinic's at 0 K, against the heats of that change in hot HfO2 and ZrO2: 28% too high on 2 values (mark 30%); the change is 98% off. This missed our marks.", "Whether the dopants with which one lab found a high remanent polarisation (Y, La, Sr, Ba, Nd, Sm and Er) favour polar over monoclinic HfO2, at 6.25%, more than those with a low one (Al, Ga, In, Mg, Co and Ni): 42 of 42 pairs go the right way. This met our marks. The order within either group wasn't tested.", "Which way HfO2's phases move with more Y, Sr, Ba, Mg or Ce, against experiment: 5 of 6 go the right way. This met our marks. The wrong one is Mg's.", "Other dopants weren't checked, nor the effects of vacancies or strain.", "VASP's r²SCAN+rVV10 differs by 6% on 23 energies (of 36 meV per formula unit on average).", "In undoped crystals, on 33 energies (of 47 meV per formula unit on average), the differences from the RPA are 6% for r²SCAN+rVV10, 33% for r²SCAN, 13% for PBEsol, 35% for LDA and 50% for HSE06.", "A doped cell's stress-free phases are searched twice, the second time harder. So a lower form may remain.", "Another quasi-random arrangement of the dopants changed 84 energies between phases by 24% on average, and 28 meV per formula unit at most."], "doubts": ["Some of these results are doubtful; see the notes after them."], "energy_over_the_monoclinic_phase_meV_per_formula_unit": {"antipolar orthorhombic (Pbca)": {"r²SCAN+rVV10": -26.2, "r²SCAN": -19.3, "PBEsol": -15.6, "LDA": -26.9, "HSE06": -16.9, "methods_agree_on_the_sign": "yes"}, "tetragonal (P4₂/nmc)": {"r²SCAN+rVV10": -28.0, "r²SCAN": -24.1, "PBEsol": -22.5, "LDA": -38.2, "HSE06": -19.8, "methods_agree_on_the_sign": "yes"}, "best-oriented polar": {"r²SCAN+rVV10": -22.5, "HSE06": -19.2, "methods_agree_on_the_sign": "yes among these, but there is no value in r²SCAN, PBEsol and LDA"}}, "lowest_of_these": {"r²SCAN+rVV10": "tetragonal or antipolar (within 2 meV)", "r²SCAN": "tetragonal", "PBEsol": "tetragonal", "LDA": "tetragonal", "HSE06": "tetragonal or best-oriented polar (within 2 meV)"}, "phases": {"polar orthorhombic (Pca2₁)": {"search": "PET-MAD relaxed 17 starts, of which 17 kept this phase, and r²SCAN+rVV10 refined 1.", "not_found": "In r²SCAN+rVV10 it relaxed to a structure nearer to the tetragonal phase. It ended 0.34 Å rms from the pure tetragonal phase, with 4 atoms over 0.7 Å from its sites, and 49% of the way to the polar phase. That end lies at -23.4 meV per formula unit from the monoclinic phase."}, "monoclinic (P2₁/c)": {"search": "PET-MAD relaxed 19 starts, of which 19 kept this phase, and r²SCAN+rVV10 refined 3.", "r²SCAN+rVV10": {"a_b_c_A": [5.176, 5.34, 5.027], "angles_deg": [90.4, 95.0, 90.6], "volume_per_cation_site_A3": 34.6, "by_element": {"Sr": {"coordination": 5.8, "bond_A": 2.414, "bader_charge_e": 1.59}, "Zr": {"coordination": 6.5, "bond_A": 2.135, "bader_charge_e": 2.67}, "O": {"coordination": 3.3, "bond_A": 2.137, "bader_charge_e": -1.34}}, "mean_stress_in_the_plane_GPa": -1.8}, "r²SCAN": {"a_b_c_A": [5.198, 5.349, 5.041], "angles_deg": [90.4, 94.9, 90.6]}, "PBEsol": {"a_b_c_A": [5.163, 5.331, 5.012], "angles_deg": [90.4, 95.0, 90.5]}, "LDA": {"a_b_c_A": [5.112, 5.297, 4.973], "angles_deg": [90.3, 95.1, 90.6]}, "gap_eV": {"r²SCAN+rVV10": 3.74, "r²SCAN": 3.84, "PBEsol": 3.37, "LDA": 3.29, "HSE06": 4.88}, "lowest_sites_found": [{"what": "anion vacancy", "bonded_sites": ["Sr", "Zr", "Zr"], "nearest_dopant_A": 2.0, "nearest_vacancy_A": 4.8}, {"what": "anion vacancy", "bonded_sites": ["Sr", "Zr", "Zr"], "nearest_dopant_A": 2.1, "nearest_vacancy_A": 4.8}]}, "antipolar orthorhombic (Pbca)": {"search": "PET-MAD relaxed 22 starts, of which 19 kept this phase, and r²SCAN+rVV10 refined 3.", "r²SCAN+rVV10": {"a_b_c_A": [5.318, 5.176, 5.106], "angles_deg": [91.4, 92.4, 90.8], "volume_per_cation_site_A3": 35.09, "by_element": {"Sr": {"coordination": 7.2, "bond_A": 2.54, "bader_charge_e": 1.61}, "Zr": {"coordination": 6.5, "bond_A": 2.148, "bader_charge_e": 2.68}, "O": {"coordination": 3.2, "bond_A": 2.15, "bader_charge_e": -1.35}}, "mean_stress_in_the_plane_GPa": 6.0}, "r²SCAN": {"a_b_c_A": [5.332, 5.189, 5.119], "angles_deg": [91.4, 92.4, 90.8]}, "PBEsol": {"a_b_c_A": [5.305, 5.164, 5.093], "angles_deg": [91.4, 92.3, 90.8]}, "LDA": {"a_b_c_A": [5.225, 5.109, 5.074], "angles_deg": [91.4, 92.5, 91.4]}, "gap_eV": {"r²SCAN+rVV10": 4.17, "r²SCAN": 4.18, "PBEsol": 3.66, "LDA": 3.65, "HSE06": 5.28}, "lowest_sites_found": [{"what": "anion vacancy", "bonded_sites": ["Sr", "Zr", "Zr"], "nearest_dopant_A": 2.1, "nearest_vacancy_A": 6.8}, {"what": "anion vacancy", "bonded_sites": ["Sr", "Zr", "Zr"], "nearest_dopant_A": 2.0, "nearest_vacancy_A": 6.8}]}, "tetragonal (P4₂/nmc)": {"search": "PET-MAD relaxed 19 starts, of which 19 kept this phase, and r²SCAN+rVV10 refined 4.", "r²SCAN+rVV10": {"a_b_c_A": [5.253, 5.132, 5.163], "angles_deg": [91.2, 92.5, 92.1], "volume_per_cation_site_A3": 34.73, "by_element": {"Sr": {"coordination": 7.7, "bond_A": 2.479, "bader_charge_e": 1.6}, "Zr": {"coordination": 6.4, "bond_A": 2.147, "bader_charge_e": 2.69}, "O": {"coordination": 3.2, "bond_A": 2.155, "bader_charge_e": -1.35}}, "mean_stress_in_the_plane_GPa": 3.8, "rms_shift_from_the_pure_phase_A": 0.24, "share_of_Hf_and_Zr_with_eight_bonds_of_those_that_vacancies_allow": 0.71}, "r²SCAN": {"a_b_c_A": [5.277, 5.155, 5.176], "angles_deg": [91.1, 92.4, 91.8]}, "PBEsol": {"a_b_c_A": [5.24, 5.13, 5.151], "angles_deg": [91.1, 92.4, 91.9]}, "LDA": {"a_b_c_A": [5.174, 5.083, 5.117], "angles_deg": [91.2, 92.6, 92.3]}, "gap_eV": {"r²SCAN+rVV10": 4.36, "r²SCAN": 4.29, "PBEsol": 3.77, "LDA": 3.89, "HSE06": 5.49}, "lowest_sites_found": [{"what": "anion vacancy", "bonded_sites": ["Zr", "Zr", "Zr", "Zr"], "nearest_dopant_A": 4.1, "nearest_vacancy_A": 5.3}, {"what": "anion vacancy", "bonded_sites": ["Zr", "Zr", "Zr", "Zr"], "nearest_dopant_A": 4.1, "nearest_vacancy_A": 5.3}]}, "best-oriented polar": {"search": "PET-MAD relaxed 21 starts, of which 21 kept this phase, and r²SCAN+rVV10 refined 2.", "r²SCAN+rVV10": {"a_b_c_A": [5.284, 5.16, 5.13], "angles_deg": [91.3, 92.5, 91.4], "volume_per_cation_site_A3": 34.92, "by_element": {"Sr": {"coordination": 6.9, "bond_A": 2.501, "bader_charge_e": 1.6}, "Zr": {"coordination": 6.4, "bond_A": 2.142, "bader_charge_e": 2.68}, "O": {"coordination": 3.2, "bond_A": 2.147, "bader_charge_e": -1.35}}, "mean_stress_in_the_plane_GPa": 3.1}, "gap_eV": {"r²SCAN+rVV10": 4.17, "HSE06": 5.3}}, "non-polar orthorhombic (Pbcn)": {"not_found": "It wasn't found without stress, so it wasn't tried as a film."}}, "r²SCAN+rVV10_structure_of_the_polar_start's_end": {"cell_A": [[10.529, -0.099, -0.131], [-0.27, 10.237, -0.131], [-0.27, -0.099, 10.342]], "fractional_positions": {"Sr": "0.9870 0.9872 0.0016; 0.2577 0.5035 0.2543", "Zr": "0.0186 0.0152 0.4979; 0.9805 0.2463 0.2444; 0.9839 0.2675 0.7673; 0.0125 0.5217 0.0038; 0.0169 0.5088 0.4948; 0.9939 0.7452 0.2580; 0.0117 0.7419 0.7406; 0.2338 0.0243 0.2563; 0.2358 0.0073 0.7463; 0.2311 0.2356 0.9908; 0.2601 0.2535 0.5100; 0.2346 0.5093 0.7513; 0.2671 0.7528 0.9993; 0.2678 0.7580 0.4954; 0.4777 0.0206 0.0301; 0.5006 0.0134 0.5279; 0.5054 0.2478 0.2879; 0.4864 0.2639 0.7845; 0.5044 0.5216 0.0132; 0.5127 0.5133 0.5161; 0.5187 0.7499 0.2809; 0.4966 0.7466 0.7569; 0.7337 0.0029 0.2463; 0.7491 0.0079 0.7485; 0.7416 0.2384 0.0025; 0.7681 0.2315 0.5026; 0.7379 0.4964 0.2632; 0.7451 0.4996 0.7635; 0.7567 0.7387 0.0179; 0.7755 0.7412 0.5089", "O": "0.1284 0.1463 0.1299; 0.1098 0.1512 0.3740; 0.1501 0.1359 0.6212; 0.1060 0.1369 0.8619; 0.0701 0.3917 0.1459; 0.1660 0.4016 0.4364; 0.0704 0.4073 0.6625; 0.1442 0.3869 0.9007; 0.1354 0.6610 0.1140; 0.1177 0.6489 0.3819; 0.1499 0.6471 0.6274; 0.1150 0.6254 0.8686; 0.0849 0.9028 0.1971; 0.1867 0.9202 0.4263; 0.0855 0.8995 0.6512; 0.1586 0.8718 0.8828; 0.3737 0.1677 0.1462; 0.3663 0.1273 0.3960; 0.3983 0.1214 0.6508; 0.3448 0.1106 0.8947; 0.4099 0.3698 0.4136; 0.3254 0.3518 0.6819; 0.3965 0.3599 0.9394; 0.4034 0.6518 0.1293; 0.3874 0.6380 0.3974; 0.3933 0.6113 0.6403; 0.3616 0.6153 0.8846; 0.3254 0.9140 0.1193; 0.4229 0.8774 0.3940; 0.3468 0.8658 0.6521; 0.4383 0.8614 0.9054; 0.6218 0.1418 0.1399; 0.6144 0.1135 0.3874; 0.6470 0.1378 0.6310; 0.5935 0.1255 0.8897; 0.5395 0.4089 0.1765; 0.6582 0.3691 0.4045; 0.5740 0.4025 0.6737; 0.6423 0.3886 0.9112; 0.6468 0.6302 0.1442; 0.6242 0.6201 0.3930; 0.6511 0.6383 0.6412; 0.6132 0.6416 0.8910; 0.5831 0.8906 0.1465; 0.6765 0.8646 0.3884; 0.5922 0.8932 0.6620; 0.7512 0.9021 0.9146; 0.8631 0.1213 0.1328; 0.8631 0.1017 0.3812; 0.9000 0.1190 0.6308; 0.8476 0.1467 0.8708; 0.8095 0.3550 0.1569; 0.9128 0.3544 0.4025; 0.8199 0.3568 0.6565; 0.8888 0.3952 0.8949; 0.8882 0.6102 0.1312; 0.8653 0.6084 0.3813; 0.8999 0.6097 0.6300; 0.8744 0.6583 0.8835; 0.8387 0.8544 0.1665; 0.9322 0.8442 0.4268; 0.8446 0.8551 0.6721"}}, "notes_on_the_results": {"doubts": ["Of the Hf and Zr that could have eight bonds in the tetragonal cell, fewer keep them in r²SCAN (22%) and PBEsol (27%) than in r²SCAN+rVV10 (71%). So that cell has distorted there, and part of the difference between the functionals is one of structure.", "The cell that is listed as the best-oriented polar phase is strongly distorted, and lies 36% of the way to the tetragonal phase.", "In r²SCAN, the best-oriented polar phase relaxed to a structure nearer to the tetragonal phase. It ended 0.35 Å rms from the pure tetragonal phase, with 2 atoms over 0.7 Å from its sites, and 48% of the way to the polar phase.", "In PBEsol, the best-oriented polar phase relaxed to a structure nearer to the tetragonal phase. It ended 0.35 Å rms from the pure tetragonal phase, with 4 atoms over 0.7 Å from its sites, and 49% of the way to the polar phase.", "In LDA, the best-oriented polar phase relaxed to a structure nearer to the tetragonal phase. It ended 0.34 Å rms from the pure tetragonal phase, with 4 atoms over 0.7 Å from its sites, and 47% of the way to the polar phase."]}, "run_times": ["one phase's search with PET-MAD, and its r²SCAN+rVV10 relaxations in our DFT code, 5 runs (94 atoms): 1,085 to 2,612 s each on 4 vCPUs (AMD EPYC).", "one phase's search with PET-MAD, and its r²SCAN+rVV10 relaxations in our DFT code, 5 runs (94 atoms): 1,723 to 3,641 s each on 8 vCPUs (AMD EPYC).", "tighter r²SCAN+rVV10 relaxations of the phases in our DFT code, 5 runs (94 atoms): 45 to 108 s each on 8 vCPUs (AMD EPYC, AMD EPYC 9755).", "one phase's r²SCAN+rVV10 relaxations in our DFT code as a clamped film, with starts and steps from PET-MAD, 5 runs (94 atoms): 189 to 962 s each on 8 vCPUs (AMD EPYC, AMD EPYC 9755, Intel Xeon).", "r²SCAN+rVV10 single points in our DFT code, with a search for lower electronic states and Bader charges (94 atoms): 848 s on 8 vCPUs (AMD EPYC 9755).", "the phases, bands and saddle relaxed again in r²SCAN, in our DFT code, with steps from PET-MAD (94 atoms): 346 s on 8 vCPUs (AMD EPYC 9755).", "tighter r²SCAN relaxations of the phases in our DFT code (94 atoms): 210 s on 8 vCPUs (AMD EPYC 9755).", "r²SCAN single points in our DFT code, with a search for lower electronic states (94 atoms): 225 s on 8 vCPUs (AMD EPYC 9755).", "the phases, bands and saddle relaxed again in PBEsol, in our DFT code, with steps from PET-MAD (94 atoms): 846 s on 8 vCPUs (AMD EPYC 9755).", "tighter PBEsol relaxations of the phases in our DFT code (94 atoms): 191 s on 8 vCPUs (AMD EPYC 9755).", "PBEsol single points in our DFT code, with a search for lower electronic states (94 atoms): 54 s on 8 vCPUs (AMD EPYC 9755).", "the phases, bands and saddle relaxed again in LDA, in our DFT code, with steps from PET-MAD (94 atoms): 320 s on 8 vCPUs (AMD EPYC 9755).", "tighter LDA relaxations of the phases in our DFT code (94 atoms): 101 s on 8 vCPUs (AMD EPYC 9755).", "LDA single points in our DFT code, with a search for lower electronic states (94 atoms): 67 s on 8 vCPUs (AMD EPYC 9755).", "HSE06 single points in our DFT code, with a search for lower electronic states (94 atoms): 30 s on one H100."]}